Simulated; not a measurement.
{"formula": "Cs2AgNbS4", "space_group": "Fddd", "property": "refractive index and optical absorption", "method": {"name": "r²SCAN+rVV10 by independent particles, moved to HSE06's gap, without excitons, local fields, phonons or spin–orbit coupling", "program": "dft", "known_error": "In our tests on 54 crystals with direct gaps over 1.2 eV, it missed the refractive index measured below the gap by 3% on average, while Abbe numbers were about a quarter too high, and absorption near the edge was often only half the measured."}, "notes": ["The onsets share the error of HSE06's gap. In our tests on nine compounds of Cu with an early transition metal, HSE06 was usually too wide, by 0.3 eV on average, and in two such oxides of Ag it was within 0.25.", "Coordinates of k are in the reciprocal axes of the conventional cell.", "The remaining notes are on the crystal's structure and ground state.", "r²SCAN+rVV10 puts Cu's and Ag's filled d levels too high, so such a compound's gap is typically 0.6 to 1.1 eV too narrow, and can close."], "structure": {"origin_choice": 2, "cell": {"a": 5.934, "b": 14.034, "c": 24.375}, "sites": [["Cs", "16g", 0.125, 0.125, 0.4453], ["Ag", "8a", 0.125, 0.125, 0.125], ["Nb", "8b", 0.125, 0.125, 0.625], ["S", "32h", 0.0924, 0.2786, 0.9297]], "relaxed_in": "r²SCAN+rVV10", "starting_structure": "a measured one from the Crystallography Open Database"}, "values": {"refractive_index_at_long_wavelengths": 2.13, "electronic_permittivity": 4.55, "refractive_index_at_589_nm": 2.26, "refractive_index_at_589_nm_by_polarisation": {"along a": 2.33, "along b": 2.23, "along c": 2.2}, "birefringence_at_long_wavelengths": 0.114, "birefringence_at_589_nm": 0.135, "abbe_number": 11, "onset_of_direct_absorption_at_1_per_μm_eV": 3.29, "onset_above_band_gap_eV": 0.11, "onset_of_direct_absorption_at_10_per_μm_eV": 3.5, "direct_absorption_at_589_nm_per_μm": 0, "efficiency_of_an_ideal_solar_cell_0.5_μm_thick_by_direct_absorption_percent": 2.3}, "ground_state": {"method": "r²SCAN+rVV10", "program": "dft", "energy_above_hull_meV_per_atom": 0, "magnetic_order": "none"}, "notes_on_the_results": {"notes": ["Every transition is moved up by 0.68 eV, which makes the least direct gap 3.27 eV, as in HSE06. The band gap in HSE06 is 3.17 eV, and without phonons nothing is absorbed between the two.", "The transition across r²SCAN+rVV10's least direct gap, at a point near k = (0.49, 0.01, 0.02), is weak: its Kane energy 2|p|²/m is 0.19 eV, as a mean over polarisations (0.00 along a, 0.57 along b and 0.00 along c). The first transition at that point whose mean Kane energy is 1 eV or more lies 0.98 eV higher.", "Some polarisation reaches 1 per μm at 3.27 eV, and at 3.49 eV all of them do, a spread of 0.22 eV. By axis, it is first reached at 3.49 eV along a, 3.27 eV along b and 3.30 eV along c.", "Up to 10 eV, the mean ε₂, smoothed, has 5 peaks, of which the lowest in energy and the most prominent are 3.8 at 3.9 eV, 4.8 at 4.8 eV, 6.4 at 5.9 eV and 3.6 at 9.3 eV.", "Sunlight (AM1.5G) offers 1.1 mA/cm² above the band gap of 3.17 eV, of which a film 500 nm thick on a mirror, with no reflection at its front, absorbs 0.9 by direct transitions. With only the radiative loss of a perfect absorber with that gap, a film's efficiency would be 2.3%."]}, "run_times": {"this_property": ["HSE06 single point with band energies (16 atoms, 24 k-points, bands at 2 k-points): 28 s on 32 vCPUs (AMD EPYC).", "r²SCAN+rVV10 single point with independent-particle optics, 2 runs (16 atoms, 40 k-points): 54 s (1 k-point for the optics, 47 empty bands) and 29 min (98 empty bands) on 4 vCPUs.", "Together these used 2.3 vCPU-hours."]}}